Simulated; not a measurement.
{"formula": "Y5Rh2Pt2", "space_group": "Cmce", "property": "electric field gradients and quadrupole couplings", "method": {"name": "r²SCAN", "program": "dft", "known_error": "These runs use's own PAW data, which differ from the ground state's."}, "notes": ["The gradients are for atoms at rest. Vzz is the tensor's principal value of largest size. A site's number counts its element's sites in the structure's order.", "Spin–orbit coupling is left out, which can move the gradients at and beside Pt. In our tests it moved some heavy elements' by next to nothing, and Bi's in Bi₂Se₃ by over half.", "We haven't compared a gradient at Pt with measurement, so the known error doesn't cover it."], "caution": "Some of these results are doubtful; see the notes after them.", "structure": {"cell": {"a": 14.801, "b": 7.409, "c": 7.487}, "sites": [["Y", "4a", 0, 0, 0], ["Y", "16g", 0.1367, 0.1731, 0.3308], ["Rh", "8f", 0, 0.1288, 0.6275], ["Pt", "8d", 0.2027, 0, 0]], "relaxed_in": "r²SCAN", "starting_structure": "a calculated one from the Alexandria database"}, "values": {"sites": {"Y1": {"Vzz_1e21_V_per_m2": 0.76, "asymmetry": 0.63}, "Y2": {"Vzz_1e21_V_per_m2": 2.75, "asymmetry": 0.73}, "Rh": {"Vzz_1e21_V_per_m2": -7.29, "asymmetry": 0.11}, "Pt": {"Vzz_1e21_V_per_m2": -6.79, "asymmetry": 0.98}}}, "ground_state": {"method": "r²SCAN", "program": "dft", "energy_above_hull_meV_per_atom": 29, "magnetic_order": "none"}, "notes_on_the_results": {"notes": ["By Löwdin's projections in the DFT code, Pt's d orbitals hold 9.07 electrons, and dxy + dx²−y² − (dxz + dyz)/2 − dz² is +0.02, with z along the axis of Vzz. These counts move charge from anions to cations, so they compare only between sites with like neighbours, and to about 0.03 electron. A positive imbalance makes Vzz more positive, but uneven p orbitals, which aren't counted, often outweigh it.", "The gradient at Pt is what is left of large parts that cancel.", "At Y1, Y2 and Rh, a coarser mesh of k-points may change the gradient by up to a quarter, or by 0.04 × 10²¹ V/m² where it is small.", "Where the asymmetry is near 1, Vzz's sign and axis say little."]}, "run_times": {"this_property": ["r²SCAN single point with electric field gradients (18 atoms, 560 k-points): 2.9 min on 4 vCPUs (Intel Xeon).", "r²SCAN single point with electric field gradients on a coarser k-mesh as a check (18 atoms, 300 k-points): 86 s on 4 vCPUs (Intel Xeon).", "r²SCAN single point (18 atoms, 300 k-points): 36 s on 16 vCPUs (Intel Xeon).", "Together these used 27 vCPU-minutes."]}}